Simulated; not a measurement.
{"formula": "Rb6CrF12", "space_group": "P-1", "property": "band gap", "method": {"name": "HSE06, without phonons or spin–orbit coupling", "program": "dft", "known_error": "In our tests on 44 magnetic insulators of 3d metals, HSE06 missed the measured gap, mostly an edge of absorption, by 0.7 eV on average, and was usually too wide."}, "notes": ["Excitations within a partly filled d shell can absorb light far below this gap.", "Coordinates of k are in the reciprocal axes of the conventional cell.", "The remaining notes are on the crystal's structure and ground state.", "r²SCAN can choose the wrong magnetic order, or give one to a crystal that really has none."], "caution": "The crystal's structure or ground state is in some doubt; see the notes after the results.", "values": {"band_gap_eV": 2.69, "gap_type": "direct", "valence_top_at": "zone-boundary point k = (0.5, −0.5, 0)", "conduction_bottom_at": "zone-boundary point k = (0.5, −0.5, 0)", "least_direct_gap_eV": 2.69}, "structure": {"cell": {"a": 7.305, "b": 7.458, "c": 7.618, "alpha": 93.12, "beta": 107.08, "gamma": 98.99}, "sites": [["Rb", "2i", 0.1685, 0.6363, 0.2608], ["Rb", "2i", 0.2297, 0.1981, 0.521], ["Rb", "2i", 0.4629, 0.7355, 0.8825], ["Cr", "1a", 0, 0, 0], ["F", "2i", 0.0252, 0.0632, 0.773], ["F", "2i", 0.0916, 0.5897, 0.5979], ["F", "2i", 0.1082, 0.2332, 0.1014], ["F", "2i", 0.2391, 0.939, 0.0582], ["F", "2i", 0.4301, 0.8988, 0.5464], ["F", "2i", 0.4963, 0.5968, 0.2084]], "relaxed_in": "r²SCAN", "starting_structure": "a calculated one from the Alexandria database"}, "ground_state": {"method": "r²SCAN", "program": "dft", "energy_above_hull_meV_per_atom": 42, "band_gap_eV": 0.87, "magnetic_order": "ferrimagnetic", "kind_of_order_is_decided_in_this_method": false}, "notes_on_the_results": {"notes": ["Both edges belong to the spin of the positive moments.", "The valence bands are as high at the zone-boundary point k = (0.5, 0, 0), to within 0.01 eV.", "The remaining notes are on the crystal's structure and ground state.", "The crystal's relaxation began in space group R-3 with 19 atoms in the primitive cell, and didn't keep that symmetry.", "The magnetic order is undecided, since the lowest states are too close to rank with confidence."]}, "run_times": {"this_property": ["HSE06 single point with band energies (19 atoms, 18 k-points, bands at 6 k-points, spin-polarised): 2.3 min on 16 vCPUs (Intel Xeon).", "PBEsol+U single point (19 atoms, 8 k-points, spin-polarised): 37 s on 4 vCPUs (Intel Xeon).", "PBEsol+U single point (19 atoms, 8 k-points, spin-polarised): 12 s on 16 vCPUs (Intel Xeon).", "PBEsol+U search for the lowest filling of the orbitals (19 atoms, 8 k-points, spin-polarised, light settings): 3.1 min on 4 vCPUs (Intel Xeon).", "HSE06 single point with band energies (19 atoms, 18 k-points, bands at 6 k-points, spin-polarised): 13 min on 16 vCPUs (Intel Xeon).", "Together these used 4.4 vCPU-hours."]}}